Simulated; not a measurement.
{"formula": "CsInS2", "space_group": "C2/c", "property": "effective masses", "method": {"name": "r²SCAN+rVV10 without spin–orbit coupling or phonons, as the bare bands' conductivity masses, averaged over each edge's carriers at 300 K", "program": "The DFT code and BoltzTraP2 26.3.1", "known_error": "In our tests against HSE06 with spin–orbit coupling, r²SCAN's mean masses were 8% off for the electrons of 12 semiconductors and 13% off for the holes of nine, which were mostly too light."}, "notes": ["A carrier's mass is the harmonic mean over directions.", "The distance to the next band is the least at one k-point, among the states within 0.1 eV of the edge.", "Spin–orbit coupling on its heavy atoms can change the masses markedly.", "Spin–orbit coupling splits a degenerate valence top, and can make the holes' density-of-states mass lighter.", "Values are capped at 50 mₑ. A heavier mass is only rough, and the interpolation's noise can make it far too light.", "The remaining notes are on the crystal's structure and ground state.", "The gap in r²SCAN+rVV10 is typically 20 to 30% too narrow, by our tests."], "caution": "The crystal's structure or ground state is in some doubt; see the notes after the results.", "structure": {"cell": {"a": 11.171, "b": 11.171, "c": 16.389, "beta": 99.84}, "sites": [["Cs", "8f", 0.036, 0.1875, 0.3925], ["Cs", "8f", 0.2143, 0.4379, 0.1072], ["In", "8f", 0.103, 0.1881, 0.665], ["In", "8f", 0.1455, 0.4365, 0.8352], ["S", "4e", 0, 0.4291, 0.25], ["S", "4e", 0, 0.9462, 0.25], ["S", "8f", 0.0446, 0.3123, 0.9286], ["S", "8f", 0.2058, 0.0625, 0.573], ["S", "8f", 0.2414, 0.1877, 0.2498]], "relaxed_in": "r²SCAN+rVV10", "starting_structure": "a calculated one from the Materials Project"}, "values": {"electron_mass_mₑ": 0.32, "electron_masses_by_direction_mₑ": {"at 4° from the normal to the ab plane": 0.4, "across that direction": 0.3}, "electron_density_of_states_mass_mₑ": 0.32, "effective_density_of_conduction_states_at_300_K_per_cm3": 4.4e+18, "conduction_bottom_at": "Γ", "distance_to_the_next_conduction_band_eV": 0.45, "hole_mass_mₑ": 1.8, "hole_masses_by_direction_mₑ": {"along b": 1.2, "along a": 1.2, "normal to the ab plane": "over 50"}, "hole_density_of_states_mass_mₑ": 8.4, "effective_density_of_valence_states_at_300_K_per_cm3": 6.1e+20, "valence_top_at": "Γ", "distance_to_the_next_valence_band_eV": 0.0}, "ground_state": {"method": "r²SCAN+rVV10", "program": "dft", "energy_above_hull_meV_per_atom": 0, "magnetic_order": "none"}, "notes_on_the_results": {"notes": ["Holes, whose edge lies at Γ: 1.22 mₑ along b, 1.24 along a and 53 normal to the ab plane, with a harmonic mean of 1.82. Their density-of-states mass, with all bands and valleys, is 8.37 mₑ. Two bands meet at the edge, to within 5 meV.", "The remaining notes are on the crystal's structure and ground state.", "Only estimates put some other structures of this formula higher, so one may still be lower. They rest partly on a stored DFT result in the DFT code's r²SCAN+rVV10, and partly on a structure that a learned potential relaxed, and DFT didn't."]}, "run_times": {"this_property": ["r²SCAN+rVV10 single point with band energies, 7 runs (32 atoms, 12 k-points): from 12 s (bands at 1 k-point) to 2.3 min (bands at 320 k-points) on 16 vCPUs, summing to 8.0 min.", "BoltzTraP2, band interpolation and Boltzmann transport (32 atoms, 18 bands, 454 irreducible k-points): 21 s on 4 vCPUs (AMD EPYC).", "Together these used 2.1 vCPU-hours."]}}